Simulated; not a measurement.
{"formula": "Cs5S2F", "space_group": "C2/c", "property": "relaxed structure and formation energy", "method": {"name": "r²SCAN+rVV10", "program": "dft"}, "notes": ["A learned potential took the relaxation's first steps, and DFT finished it. No distortion of lower symmetry was looked for, except any that an order of spins or orbitals brings, so the crystal may be unstable against one.", "The hull is built from a list of measured and predicted phases of these elements, in the same method. Most of those were relaxed by a learned potential and then loosely by DFT, which in a few left the potential's cell as it was.", "A label such as Cs1 counts that element's sites, in the structure's order.", "The formation energy is relative to bcc Cs, orthorhombic S₈ and F₂ molecules.", "Our list of phases has no other structure of this formula, so none was compared.", "The gap in r²SCAN+rVV10 is typically 20 to 30% too narrow, by our tests."], "structure": {"cell": {"a": 17.999, "b": 8.202, "c": 7.936, "beta": 92.74}, "sites": [["Cs", "4e", 0, 0.0276, 0.25], ["Cs", "8f", 0.091, 0.3529, 0.9631], ["Cs", "8f", 0.2284, 0.0447, 0.2937], ["S", "8f", 0.106, 0.2457, 0.5364], ["F", "4c", 0.25, 0.25, 0]], "relaxed_in": "r²SCAN+rVV10", "before_relaxation": {"source": "a calculated one from the Alexandria database", "space_group": "C2/c", "cell": {"a": 18.482, "b": 8.093, "c": 8.577, "beta": 94.02}, "sites": [["Cs", "4e", 0, 0.0488, 0.25], ["Cs", "8f", 0.0922, 0.3598, 0.9354], ["Cs", "8f", 0.2243, 0.0595, 0.311], ["S", "8f", 0.104, 0.2358, 0.5532], ["F", "4c", 0.25, 0.25, 0]]}}, "values": {"formation_energy_eV_per_atom": -1.677, "energy_above_hull_meV_per_atom": 11, "cohesive_energy_eV_per_atom": 3.04, "band_gap_eV": 2.74, "gap_is_direct": true, "least_direct_gap_eV": 2.74, "density_g_per_cm3": 4.24, "volume_Å3_per_atom": 36.57, "magnetic_order": "none", "dimensions_of_bonding": 3, "is_polar": false, "nearest_neighbours_Å": {"Cs–F": 2.92, "Cs–S": 3.35}, "neighbours": {"Cs1": "4 S (2 at 3.40 and 2 at 3.44 Å) [CsS₄ tetrahedron, angles 99 to 117°]", "Cs2": "1 F at 2.99 Å and 3 S (1 at 3.35, 1 at 3.52 and 1 at 3.65 Å) [CsFS₃, with angles of 85 to 149°]", "Cs3": "2 F at 2.92 and 2.93 Å (154° apart) and 3 S (1 at 3.42, 1 at 3.64 and 1 at 3.78 Å) [CsF₂S₃ square pyramid]", "S": "8 Cs at 3.35 to 3.78 Å", "F": "6 Cs (2 at 2.92, 2 at 2.93 and 2 at 2.99 Å)"}, "shortest_distances_of_other_pairs_Å": {"Cs–Cs": 3.87}, "lowest_mixture_of_other_formulas": [{"formula": "Cs2S", "space_group": "Pnma", "share_of_atoms": 0.75, "formation_energy_eV_per_atom": -1.279, "structure_is_from": "the Materials Project"}, {"formula": "CsF", "space_group": "Fm-3m", "share_of_atoms": 0.25, "formation_energy_eV_per_atom": -2.919, "structure_is_from": "the Materials Project"}], "energy_above_that_mixture_meV_per_atom": 11}, "notes_on_the_results": {"notes": ["No moments survive from a start with parallel spins.", "The band gap is direct, at Γ."], "on_the_method": {"known_error": "On compounds with a large volume per atom in our tests, it missed measured formation enthalpies by 0.06 eV per atom and volumes by 1.7% on average. Its competing phases and elements may have used any of our builds. Put on one zero, their energies agreed within 0.13 meV per atom in nine of ten, but about one magnetic run in fifty ended in another state."}}, "run_times": {"relaxation_and_ground_state": ["The learned potential PET-MAD, first guess at the structure, which DFT may not use (16 atoms): 21 s on 4 vCPUs (AMD EPYC).", "r²SCAN+rVV10 single point (16 atoms, 18 k-points, spin-polarised): 13 s on 16 vCPUs (Intel Xeon).", "r²SCAN+rVV10 relaxation, 2 runs (16 atoms): 16 s (18 k-points, 7 steps) and 18 s (70 k-points, 2 steps) on 16 vCPUs (Intel Xeon).", "r²SCAN+rVV10 single point with band energies (16 atoms, 18 k-points, bands at 58 k-points): 17 s on 16 vCPUs (Intel Xeon).", "r²SCAN+rVV10 single point with band energies (16 atoms, 18 k-points, bands at 5 k-points): 10 s on 4 vCPUs (AMD EPYC).", "Together these used 19 vCPU-minutes."]}}